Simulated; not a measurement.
{"formula": "BaZnSbF7", "space_group": "P2_1/c", "property": "orbital make-up of the electronic states", "method": {"name": "r²SCAN, with Löwdin's projections of the states", "program": "our DFT code", "known_error": "In our tests on 61 crystals, our DFT code and VASP agreed within 0.05 eV on a centre and 1 point on a share nine times in ten, but another choice of orbitals often changes a share by 10 to 60% of itself, and typically moves a centre by 0.1 eV, or by 0.3 for an early metal's d and 0.7 for a metal's p."}, "notes": ["Our DFT code projects the states on free atoms' orbitals, made orthogonal by Löwdin's method, and our own script averages over energy, so counts and shares are approximate.", "A shell's centre is the mean energy of the middle 80% of its filled states, over all its element's atoms, and its marks are the means around their 10% and 90% points. Its count includes its share of the bonds, so a formally empty shell has one too.", "What a shell has below the lowest energy that is counted, as in the 2s bands of N, O and F, is left out, so its count can be short.", "In our tests against measurement (in arXiv:1505.05245 and arXiv:2007.11150), r²SCAN put the d states of Zn and Cd 1.6 to 3.2 eV too high.", "Energies are from the valence-band top, and states are counted down to −12 eV, or −17 for Ba 5p, Zn 3d and Sb 5s. A shell may have gaps between its marks, so its centre is a mean and needn't be a level. Weight in a distant band can pull a mark far out, and the centre too.", "The shares of the highest filled and the lowest empty state are means over any states that are degenerate with them. Those within 0.3 eV can differ, since a flatter band nearby can outweigh that state.", "The rest of the states lies in shells that aren't named, such as most elements' outer s, or in no orbital, as between the atoms. Most metals' empty p shells aren't projected on, so their neighbours' counts and shares take in part of that weight.", "The empty d shell of Ba is projected on for the shares, and not for the counts.", "The d shell of Ba is wide enough to take in part of the neighbours' states, so its weight in the filled states can be too high.", "These states are calculated without spin–orbit coupling, which would split Ba 5p and Sb 5p.", "The remaining notes are on the crystal's structure and ground state.", "The gap of a halide in r²SCAN is typically 25 to 35% too narrow, by our tests."], "structure": {"cell": {"a": 5.326, "b": 11.176, "c": 9.879, "beta": 94.02}, "sites": [["Ba", "4e", 0.2411, 0.1583, 0.0359], ["Zn", "4e", 0.2, 0.6497, 0.7851], ["Sb", "4e", 0.2789, 0.5773, 0.1411], ["F", "4e", 0.0024, 0.6968, 0.2215], ["F", "4e", 0.1379, 0.1218, 0.6345], ["F", "4e", 0.1425, 0.5668, 0.6156], ["F", "4e", 0.3146, 0.7279, 0.9545], ["F", "4e", 0.3568, 0.0077, 0.3647], ["F", "4e", 0.3445, 0.5307, 0.3369], ["F", "4e", 0.4834, 0.7265, 0.2096]], "relaxed_in": "r²SCAN", "starting_structure": "a calculated one from the Alexandria database"}, "values": {"filled_shells": {"Ba 5p": {"electrons_per_atom": 6.0, "centre_eV": -10.55, "lower_mark_eV": -10.7, "upper_mark_eV": -9.8}, "Zn 3d": {"electrons_per_atom": 10.0, "centre_eV": -4.01, "lower_mark_eV": -5.4, "upper_mark_eV": -1.8}, "Sb 5s": {"electrons_per_atom": 1.7, "centre_eV": -5.23, "lower_mark_eV": -8.6, "upper_mark_eV": -0.2}, "Sb 5p": {"electrons_per_atom": 1.1, "centre_eV": -4.54, "lower_mark_eV": -5.8, "upper_mark_eV": -0.8}, "F 2p": {"electrons_per_atom": 5.7, "centre_eV": -3.54, "lower_mark_eV": -5.6, "upper_mark_eV": -2.0}}, "shares_within_0.3_eV_of_the_valence_band_top_percent": {"F 2p": 55, "Sb 5s": 32, "Sb 5p": 8, "Zn 3d": 2, "Ba 5d": 1, "the rest": 2}, "shares_within_0.3_eV_of_the_conduction_band_bottom_percent": {"Sb 5p": 58, "F 2p": 15, "Ba 5d": 5, "Sb 5s": 1, "the rest": 21}, "shares_of_the_highest_filled_state_percent": {"F 2p": 57, "Sb 5s": 30, "Sb 5p": 8, "Zn 3d": 2, "Ba 5d": 1, "the rest": 1}, "shares_of_the_lowest_empty_state_percent": {"Sb 5p": 59, "F 2p": 15, "Ba 5d": 7, "Sb 5s": 1, "the rest": 19}}, "ground_state": {"method": "r²SCAN", "program": "our DFT code", "energy_above_hull_meV_per_atom": 54, "magnetic_order": "none"}, "notes_on_the_results": {"notes": ["The highest energy at which Ba 5p holds most of the states is −10.44 eV, and the next band begins 1.70 eV above that."]}, "run_times": {"this_property": ["Our DFT code, r²SCAN single point with density of states, 2 runs (40 atoms, 45 k-points, 330-point k-mesh for the density of states): 81 s to 3.6 min each on 16 vCPUs.", "Of these, the runs added for the analysis of the shells (methods run: r²SCAN) used 22 vCPU-minutes.", "Of these, the runs added for the analysis of the band edges (methods run: r²SCAN) used 58 vCPU-minutes.", "A calculation may also rest on runs that weren't added for it."]}}